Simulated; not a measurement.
{"formula": "AgSbTe", "space_group": "C2/m", "property": "band gap", "method": {"name": "HSE06, without phonons or spin–orbit coupling, but for the values that name the coupling", "program": "dft", "known_error": "In our tests HSE06 closed several narrow gaps, of up to 0.3 eV, and an optical one of 0.75 eV. A zero can also be false where the real crystal has a lower symmetry."}, "notes": ["The calculation keeps the crystal's symmetry, so it could miss a gap that needs orbitals or charges to order, or atoms to pair."], "structure": {"cell": {"a": 12.589, "b": 4.11, "c": 7.917, "beta": 128.73}, "sites": [["Ag", "4i", 0.2423, 0, 0.235], ["Sb", "4i", 0.1184, 0, 0.4236], ["Te", "4i", 0.4113, 0, 0.1244]], "relaxed_in": "r²SCAN+rVV10", "starting_structure": "a calculated one from the Alexandria database"}, "values": {"band_gap_eV": 0.0, "band_gap_with_spin_orbit_eV": 0.0}, "ground_state": {"method": "r²SCAN+rVV10", "program": "dft", "energy_above_hull_meV_per_atom": 82, "band_gap_eV": 0.0, "band_gap_with_spin_orbit_eV": 0.0, "magnetic_order": "none"}, "notes_on_the_results": {"notes": ["When HSE06 is made self-consistent with spin–orbit coupling, there is still no gap."]}, "run_times": {"this_property": ["HSE06 single point with band energies (6 atoms, 108 k-points, bands at 11 k-points): 24 s on 16 vCPUs (AMD EPYC).", "HSE06 single point (6 atoms, 108 k-points): 20 s on 16 vCPUs (AMD EPYC).", "r²SCAN+SOC single point with band energies (6 atoms, 192 k-points, with a search for the band edges over many further k-points): 21 s on 16 vCPUs (AMD EPYC).", "HSE06+SOC single point with band energies (6 atoms, 108 k-points, bands at 4 k-points): 2.9 min on 16 vCPUs (AMD EPYC).", "r²SCAN single point, 2 runs (6 atoms): 7 s (72 k-points) and 20 s (540 k-points) on 4 vCPUs (AMD EPYC).", "r²SCAN single point with band energies (6 atoms, 288 k-points, bands at 377 k-points): 16 s on 16 vCPUs (AMD EPYC).", "Together these used 70 vCPU-minutes."]}}